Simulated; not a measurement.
{"step": "CH3C(C)CHCC* → CH3C(C)CHC* + C*", "covered_by": "O*, 12 in the cell, or 11.8 a nm²", "face": "Ru(0001)", "about": "Part of a network of reactions for the thermal atomic layer deposition of Ru on itself. The slab was cut from the crystal at rev-vdW-DF2's lattice (a = 2.711, c = 4.276 Å), and is 6.4 Å thick, with its lowest 50% of atoms held. In rev-vdW-DF2's tests of this slab with Cl, CO and an adatom, a finer k-mesh than the energies' moved an energy of adsorption by up to 0.01 eV (0.5%), a wider cell (where the site was the same) by 0.01 eV (0.6%), and more held layers by 0.07 eV (3.3%), where the percentages are of those energies' mean size.", "method": "Plane-wave PAW DFT in our DFT code. rev-vdW-DF2 made the structures and vibrations, from starts that learned potentials proposed, and r²SCAN+rVV10, optB88-vdW and RPBE are single points on those structures. optB88-vdW is close kin to rev-vdW-DF2, so their agreement shows little. RPBE has no dispersion, so it binds large fragments too weakly, to the slab and to each other. A star marks what is adsorbed. Energies are electronic, with no zero-point energy unless they say so. PET-MAD ran with D3 dispersion. The slab is Ru64, with its lowest 32 atoms held, in a cell of 1.02 nm² by 25 Å, with a dipole correction. Its k-mesh is 2×2 shifted for structures and 3×3 shifted for energies, which are extrapolated from a Gaussian smearing of 0.2 eV. Each energy had a search for lower electronic states. rev-vdW-DF2's also tested for a magnet, and the other methods have spin only where it found one. In a bond or a structure the slab's atoms are marked (s) and the layer's (l), and z is from the slab's highest atom under the layer alone. Atoms count as bonded within 1.22 times the sum of their covalent radii plus 0.1 Å, and hollows of different stacking aren't told apart. Wavenumbers are with the slab held still, so by the reduced mass the stretch of a bond to one of its atoms is too low, by up to about half where that atom is much the lighter. The layer is held still too, so the stretch of a heavy atom's bond to one of its light atoms can be several times too low. The layer's copies are spectators, and whatever the equation names is added to them. Every structure has that same count, which stay whole on the slab but are arranged anew, and its energy is taken against the layer alone, as its own search arranged it, which needn't be the lowest way. What is added can squeeze the spectators into the rest of a small cell, which can cost more than on a wide face at this coverage. Only a metal atom that is added, bare or in a complex, may bond to spectators, and not if one of its ligands is their like. Any other bond to one counts as another species, and so as another step. Whether such a layer would form, or last at a process's temperature, isn't tested here. Each reactant and product is at its lowest found, in a cell of its own with the whole layer.", "the_layer_alone_in_rev-vdW-DF2": {"copies_by_their_bonds": {"O to 3 Ru": 12}}, "search": "The learned potential PET-MAD began 18 scans and 40 guesses with the bonds half made, tried tops in 64 further arrangements of the spectators, and refined the lowest. DFT tried 2 of its lowest paths, and a lower one may exist. Moves between sites, of the spectators too, are taken to be faster than the step.", "known_errors": ["Against 15 barriers of small molecules on Ru, Rh, Ir and NiAl, derived from measurements (three are those of functionals that match molecular beams, one of them RPBE), the mean absolute error was 0.41 eV (46% of the mean size) in rev-vdW-DF2, 0.50 (55%) in r²SCAN+rVV10, 0.35 (39%) in optB88-vdW and 0.16 (18%) in RPBE. On average rev-vdW-DF2 put the 7 from the gas 0.56 eV (77%) too low, the 5 splittings on the surface 0.29 eV (31%) too low and the 3 recombinations 0.28 eV (22%) too high. In rev-vdW-DF2, 29 differences between them of over 0.2 eV (0.87 on average) were 58% off, and 86% had the right sign. So rev-vdW-DF2 missed our pass mark (0.2 eV and 25%, with differences under 50% off and 85% right in sign). RPBE met it. Trends between faces are barely tested. No measured case had a halogen, a precursor or a large ligand, or was on Mo or a silicide.", "That check is of clean faces. Among spectators only two values were checked, water's binding among O on Ru and CO's barrier to burning among O on Rh (with 0.44 of a layer, against the measured 0.5), and the mean absolute error was 0.18 eV (20% of the mean size) in rev-vdW-DF2, 0.33 (37%) in r²SCAN+rVV10, 0.18 (21%) in optB88-vdW and 0.27 (30%) in RPBE. These are too few for a pass.", "A lower arrangement may exist. A fragment that is no step's reactant has seldom had such a start.", "Of 161 random states and tops on covered faces, a search twice as long from another seed found one lower by over 0.1 eV for 29 (18%), by 1.12 eV at most, and only a higher one for 25. It found one for 1 of the 2 that had none.", "In 14 random cases with no spin in the narrower cells, VASP's r²SCAN+rVV10 gave the saddles' heights over their two ends within 0.008 eV of this program's on average (1.0% of their mean size), and 0.04 eV at worst."], "outcome": "The top is a saddle that was converged on DFT's forces, with a negative curvature along its mode. DFT relaxations from its two sides gave the structures before and after it. Those could stop at 0.05 eV/Å, so either may be a shelf and no true minimum.", "top_above_the_reactants_eV": {"covered": {"rev-vdW-DF2": 1.81, "r²SCAN+rVV10": 1.9, "optB88-vdW": 1.9, "RPBE": 1.86, "range": "0.09 eV, 5% of their mean size (0.09 eV without RPBE)"}, "clean": {"rev-vdW-DF2": 1.14, "r²SCAN+rVV10": 1.27, "optB88-vdW": 1.12, "RPBE": 0.96}}, "top_above_the_products_eV": {"covered": {"rev-vdW-DF2": 1.1, "r²SCAN+rVV10": 1.01, "optB88-vdW": 1.13, "RPBE": 1.25, "range": "0.24 eV, 21% of their mean size (0.12 eV without RPBE)"}, "clean": {"rev-vdW-DF2": 1.76, "r²SCAN+rVV10": 1.95, "optB88-vdW": 1.69, "RPBE": 1.55}}, "reaction_energy_eV": {"covered": {"rev-vdW-DF2": 0.7, "r²SCAN+rVV10": 0.89, "optB88-vdW": 0.77, "RPBE": 0.61, "range": "0.28 eV, 38% of their mean size (0.19 eV without RPBE)", "signs": "agree"}, "clean": {"rev-vdW-DF2": -0.62, "r²SCAN+rVV10": -0.69, "optB88-vdW": -0.58, "RPBE": -0.59}}, "rise_of_the_top_from_the_clean_face_eV": {"rev-vdW-DF2": 2.94, "r²SCAN+rVV10": 2.97, "optB88-vdW": 2.96, "RPBE": 3.3, "range": "0.36 eV, 12% of their mean size (0.03 eV without RPBE)", "signs": "agree"}, "rates": {"about": "By transition-state theory, at kT/h over the highest in free energy of the top and the two sides, with no tunnelling, diffusion or count of equivalent paths. Where two fragments meet, a constant is per site, and is to be multiplied by both coverages. The adsorbate's atoms vibrate harmonically on a rigid slab, with imaginary modes and those under 50 cm⁻¹ raised to that, which understates the entropy of what is loosely bound. They leave out the layer's own vibrations and the entropy of its arrangements.", "°C": [200, 300, 400], "forward": {"rev-vdW-DF2_zero_point_change_to_the_top_eV": -0.07, "rev-vdW-DF2_prefactor_over_the_top_at_300_°C_per_s": "4.0e+12", "log10_rate_constant_per_s": {"rev-vdW-DF2": [-6.0, -2.7, -0.4], "r²SCAN+rVV10": [-7.0, -3.5, -1.1], "optB88-vdW": [-7.0, -3.5, -1.1], "RPBE": [-6.6, -3.2, -0.8], "range": [1.0, 0.8, 0.7], "range_without_RPBE": [1.0, 0.8, 0.7]}}, "backward": {"rev-vdW-DF2_zero_point_change_to_the_top_eV": -0.05, "rev-vdW-DF2_prefactor_over_the_top_at_300_°C_per_s": "1.3e+13", "log10_rate_constant_per_s": {"rev-vdW-DF2": [1.9, 3.9, 5.3], "r²SCAN+rVV10": [2.9, 4.7, 6.0], "optB88-vdW": [1.5, 3.6, 5.1], "RPBE": [0.3, 2.6, 4.2], "range": [2.6, 2.1, 1.8], "range_without_RPBE": [1.4, 1.1, 0.9]}}}, "in_rev-vdW-DF2": {"apart": {"CH3C(C)CHCC*": "C to 3 Ru (×2); C to 1 Ru", "C*": "C to 3 Ru", "CH3C(C)CHC*": "C to 3 Ru (×2)"}, "along_the_path": {"before": {"eV_against_the_top_on_the_structures_mesh": -1.37, "parting_C1–C2_Å": 1.39, "bonded": "C to 3 Ru (×3)"}, "top": {"eV_against_the_top_on_the_structures_mesh": 0.0, "parting_C1–C2_Å": 2.05, "bonded": "C to 3 Ru (×2); C to 2 Ru"}, "after": {"eV_against_the_top_on_the_structures_mesh": -0.51, "parting_C1–C2_Å": 2.65, "bonded": "C to 3 Ru (×3)"}}, "at_the_top": {"bonds_to_the_slab_Å": {"C1–Ru(s)": [1.93, 1.97, 2.03], "C2–Ru(s)": [1.97, 2.01], "C6–Ru(s)": [1.98, 2.01, 2.05]}, "own_bonds_Å": {"C2–C3": 1.42, "C3–C5": 1.39, "C5–C6": 1.45, "C5–C7": 1.49}, "bader_charge_e": -0.78, "bader_charges_e": {"C1": -0.43, "C2": -0.3, "C3": 0.04, "C5": 0.05, "C6": -0.4, "C7": 0.03}, "work_function_eV": {"the_layer_alone": 6.48, "with_it": 5.41}, "wavenumbers_cm-1": "380i 88 142 173 225 306 390 412 422 532 545 569 616 642 694 805 944 990 1001 1136 1210 1309 1349 1392 1410 1451 2936 2982 3045 3083", "to_the_nearest_spectators_Å": ["C1–O(l) 2.65", "C6–O(l) 2.70", "C6–O(l) 2.71"], "structure_Å": "C1 0.00 0.00 1.22; C2 -0.76 -1.89 1.44; C3 -0.72 -2.52 2.71; H4 -1.03 -2.04 3.64; C5 -0.30 -3.84 2.63; C6 -0.06 -4.25 1.26; C7 -0.19 -4.81 3.75; H8 0.82 -5.25 3.77; H9 -0.89 -5.65 3.60; H10 -0.40 -4.33 4.72; Ru(s) -0.06 1.71 0.12; Ru(s) 1.31 -0.63 -0.06; Ru(s) -1.43 -0.63 0.03; Ru(s) -0.06 -2.84 -0.14; Ru(s) -1.40 -5.21 0.05; Ru(s) 1.27 -5.20 0.08; O(l) 2.64 0.16 1.22; O(l) 2.64 -4.41 1.26; O(l) -2.76 -4.42 1.25"}}, "run_times": ["a search for a fragment's layers with the learned potential PET-MAD (82 atoms): 707 s on 16 vCPUs (AMD EPYC).", "anneals by molecular dynamics, and relaxations with a learned potential, and not DFT (76 atoms): 113 s on one shared H100.", "relaxations with a learned potential, and not DFT (76 atoms): 1 s on one shared H100.", "rev-vdW-DF2 relaxation of a slab in our DFT code, 4 runs (76 atoms): 34 to 38 s each on 16 vCPUs (AMD EPYC).", "rev-vdW-DF2 single point on a slab in our DFT code, with a search for lower electronic states, 4 runs (76 to 86 atoms): 18 to 1,209 s each on 16 vCPUs (AMD EPYC, Intel Xeon).", "a search for a fragment's poses with the learned potential PET-MAD (74 atoms): 622 s on 16 vCPUs (AMD EPYC).", "a search for a step's saddles with the learned potential PET-MAD, 2 runs (74 to 86 atoms): 489 to 904 s each on 16 vCPUs (AMD EPYC).", "a search for a fragment's poses among spectators with the learned potential PET-MAD (86 atoms): 205 s on 16 vCPUs (AMD EPYC).", "rev-vdW-DF2 search for a saddle and its ends in our DFT code, with the learned potential PET-MAD choosing the steps (86 atoms): 697 s on 16 vCPUs (AMD EPYC).", "r²SCAN+rVV10 single point on a slab in our DFT code, with a search for lower electronic states, 2 runs (76 to 86 atoms): 155 to 259 s each on 16 vCPUs (AMD EPYC, Intel Xeon).", "optB88-vdW single point on a slab in our DFT code, with a search for lower electronic states, 2 runs (76 to 86 atoms): 57 to 77 s each on 16 vCPUs (AMD EPYC, Intel Xeon).", "RPBE single point on a slab in our DFT code, with a search for lower electronic states, 2 runs (76 to 86 atoms): 37 to 64 s each on 16 vCPUs (AMD EPYC).", "rev-vdW-DF2 force constants of an adsorbate by finite differences in our DFT code, 2 runs (86 atoms): 534 to 1,088 s each on 16 vCPUs (AMD EPYC, Intel Xeon)."]}